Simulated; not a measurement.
{"film": "amorphous Al₃O₃N", "guest": "Ag", "method": "Plane-wave PAW DFT in our DFT code, at Γ, in fixed periodic cells with one added atom of the guest. Many starts were proposed by a learned potential, and r²SCAN found every structure here, with a cutoff of 330 eV, coarse grids and a held total spin. Energies are single points at those structures, with a free spin and the program's search for lower electronic states, in r²SCAN, r²SCAN+rVV10 and PBEsol at 570 eV, and in HSE06 and DD-PBE0 at 510 eV. (The cutoffs are smooth, and the program's warnings quote their upper ends, 10% higher.) Another method may prefer another site, spin or path than r²SCAN's. DD-PBE0 is PBE0 with 1/ε∞ of exact exchange, here 0.31. A full shell with a wide gap was tested for a magnetic state only in r²SCAN. There is no spin–orbit coupling, and no thermal or zero-point term. A cell's highest filled and lowest empty Kohn–Sham levels are given where they lie at the guest, shifted for its images, which can put them outside the gap.", "cells": "The film is modelled by 6 periodic cells, with no surface, which were chosen from 12 for a low energy and a wide gap. First the learned potential PET-MAD-S 1.6 quenched them from the melt at a median rate of about 60 K/ps, with springs to keep hot anions from pairing. r²SCAN, in an earlier build of our DFT code, then aged each by keeping whichever of over 100 local disturbances lowered it, and r²SCAN+rVV10 relaxed it to zero stress. This record uses 2 of them.", "check_against_measurements": "We found no measured energy of solution or charge level to check these against. Ten ions' bonds in silica, two silicate glasses and As₂Se₃ were a mean of 3.7% from those in X-ray absorption, and mostly too long, which missed our mark of 3%. The measured ions have compensating charges nearby, which these lack, and six are in a glass of another composition.", "known_errors": "Cells scatter by a median 0.14 eV, and in 10 trials another seed's first search moved the stablest energy by a mean of 0.15 eV (each about 6% of a typical one), and at worst by 0.65 eV. In cells four times as large, 9 energies at charge +1 moved by a mean of 0.02 eV (about 1%), 16 at +2 by 0.10 eV (2%), and 10 at higher charges by 0.25 eV (5%), and at worst by 0.53 eV. About a tenth of charged sites have a potential that is centred away from the guest, and can be further off. VASP's r²SCAN, at the same structures, differed from 21 energies of solution by a mean of 0.04 eV (1.5%). A search twice as hard found a site over 0.1 eV lower for 16 of 81 charges, and ended that much higher for 3. Real films have rarer and deeper sites, and other defects, than a few small cells do, and their density may differ.", "film_alone": {"atoms_in_a_cell": {"Al": 48, "N": 16, "O": 48}, "density_g_per_cm3": 3.19, "r²SCAN_permittivity_at_Γ_as_a_median_of_three_cells": {"static": 8.93, "optical": 3.19}, "gap_at_Γ_eV": {"r²SCAN": 3.8, "r²SCAN+rVV10": 3.74, "PBEsol": 3.14, "HSE06": 4.7, "DD-PBE0": 5.99}}, "definitions": "An energy of solution is that of moving one atom from its own crystal (fcc Ag, relaxed in each semilocal method on a dense mesh), or from the vacuum, to the lowest site found in a cell. Any electrons go to or from the middle of that method's gap. A real contact sets another Fermi level, and each eV higher adds the charge × 1 eV, so a negative energy needn't mean that the metal dissolves. A charge is the whole cell's, and needn't be the guest's oxidation state. Its images are corrected by Kumagai and Oba's scheme. Charges from −1 to +2 were tried. A learned potential relaxed over 100 starts in a cell, in its voids and its bonds, and at each charge r²SCAN relaxed the lowest few and some others. In cell 1 r²SCAN also started from low sites found there for Mo, In and W. The guest replaces no atom, so a slow reaction with the film could end lower. A charge has values only if r²SCAN leaves no loose electron, hole or spin in the film in at least half of the cells, though the film's own bonds may take up or give a pair of electrons. A level under 0 or over the gap lies in a band. Two of the film's atoms count as bonded up to 0.33 Å over their covalent radii's sum, unless both are Si, Ge, B or P and they share two or more N, O or C neighbours. A bond is listed as broken or made only if their distance also changes by over 0.5 Å, and a metal's contacts with metals, Si or Ge aren't listed.", "stablest_charge_at_mid-gap": {"r²SCAN": "+1", "r²SCAN+rVV10": "+1", "PBEsol": "+1", "HSE06": "+1", "DD-PBE0": "+1"}, "its_mean_energy_of_solution_eV": {"from_its_crystal": {"r²SCAN": 1.74, "r²SCAN+rVV10": 1.59, "PBEsol": 1.55}, "from_the_free_atom": {"r²SCAN": -1.13, "r²SCAN+rVV10": -1.58, "PBEsol": -1.53, "HSE06": -0.84, "DD-PBE0": -0.98}}, "references'_moments_μB": {"the_free_atom": 1.0}, "mean_charge_levels_over_the_valence_edge_eV": {"r²SCAN": {"+2/+1": 0.31, "+1/−1": 2.71}, "r²SCAN+rVV10": {"+2/+1": 0.31, "+1/−1": 2.69}, "PBEsol": {"+2/+1": 0.02, "+1/−1": 2.44}, "HSE06": {"+2/+1": 0.88, "+1/−1": 3.51}, "DD-PBE0": {"+2/+1": 1.6, "+1/−1": 4.26}}, "methods_agree_on": {"the_stablest_charge": true, "the_sign_from_its_crystal": true, "the_sign_from_the_free_atom": true}, "by_charge": {"−1": {"mean_from_its_crystal_eV": {"r²SCAN": 3.36, "r²SCAN+rVV10": 3.23, "PBEsol": 3.29}, "mean_from_the_free_atom_eV": {"r²SCAN": 0.49, "r²SCAN+rVV10": 0.06, "PBEsol": 0.2, "HSE06": 1.47, "DD-PBE0": 1.56}, "r²SCAN_lowest_sites": {"cell 1": {"from_its_crystal_eV": 3.03, "charge_correction_in_that_eV": 0.3, "film's_bonds_changed": {"broken": {"Al–O": 7, "Al–N": 5}, "made": {"Al–O": 10, "Al–N": 1}}, "neighbours_Å": "N 2.35, Al 2.37, O 2.56, Al 2.61, N 2.66", "guest's_Bader_charge_e": -0.64, "cell's_moment_μB": 0, "highest_filled_level": {"over_the_film's_valence_edge_eV": 2.03, "share_on_the_guest": 0.29}, "atoms_within_3.6_Å_of_the_guest_xyz": "N -1.32 1.91 0.33; Al -1.72 -1.61 -0.22; O 1.08 0.19 2.31; Al 0.96 -1.70 1.73; N 2.32 -0.09 -1.29; O -0.20 0.52 -2.86; O 1.37 2.54 -0.58; Al -0.39 3.07 -0.66; Al 1.50 -0.18 -2.85; Al 2.77 1.55 -0.84; Al -1.97 -0.99 2.48; O -0.61 -2.13 2.49; Al -1.48 2.13 2.12; N -2.73 -1.02 -1.71; O 2.77 -1.54 1.20; O -3.05 -1.37 1.07; Al 3.35 -1.23 -0.42"}, "cell 2": {"from_its_crystal_eV": 3.68, "charge_correction_in_that_eV": 0.14, "film's_bonds_changed": {"broken": {"Al–O": 4, "Al–N": 1}, "made": {"Al–O": 5}}, "neighbours_Å": "Al 2.44, N 2.48, O 2.62, Al 2.66", "guest's_Bader_charge_e": -0.68, "cell's_moment_μB": 0, "highest_filled_level": {"over_the_film's_valence_edge_eV": 2.1, "share_on_the_guest": 0.29}, "atoms_within_3.6_Å_of_the_guest_xyz": "Al 1.22 -0.83 1.95; N 1.13 -1.44 -1.67; O -2.57 0.10 0.48; Al -1.64 -0.18 2.09; O 1.33 2.50 0.17; Al 0.79 0.00 -2.74; N 0.38 1.77 -2.28; Al -0.12 -2.66 -1.28; Al -2.83 -1.40 -0.48; O -0.10 -0.56 3.17; O -1.74 -2.02 -1.87; Al 2.44 1.80 1.31; N 2.95 0.03 1.49; Al -1.20 2.68 -1.87; O -1.07 2.86 1.71; Al 1.88 2.57 -1.49; O 1.24 2.04 2.59; O -0.85 -3.43 0.21; O 1.43 -2.59 2.00"}}}, "0": {"mean_from_its_crystal_eV": {"r²SCAN": 2.79, "r²SCAN+rVV10": 2.65, "PBEsol": 2.73}, "mean_from_the_free_atom_eV": {"r²SCAN": -0.08, "r²SCAN+rVV10": -0.53, "PBEsol": -0.36, "HSE06": 0.63, "DD-PBE0": 0.61}, "r²SCAN_lowest_sites": {"cell 1": {"from_its_crystal_eV": 2.67, "film's_bonds_changed": {"broken": {"Al–O": 8, "Al–N": 5}, "made": {"Al–O": 10, "Al–N": 2}}, "neighbours_Å": "N 2.27, Al 2.47, N 2.51, O 2.58", "guest's_Bader_charge_e": -0.08, "cell's_moment_μB": 1.0, "guest's_Hirshfeld_moment_μB": 0.28, "highest_filled_level": {"over_the_film's_valence_edge_eV": 1.47, "share_on_the_guest": 0.3}, "lowest_empty_level": {"over_the_film's_valence_edge_eV": 2.45, "share_on_the_guest": 0.28}, "atoms_within_3.6_Å_of_the_guest_xyz": "N -1.35 1.77 0.42; Al -1.79 -1.71 -0.09; N 2.21 -0.22 -1.17; O 1.02 0.06 2.37; O 1.33 2.43 -0.51; O -0.23 0.41 -2.79; Al 1.05 -1.85 2.07; Al -0.43 2.97 -0.58; Al 1.47 -0.29 -2.78; Al 2.73 1.44 -0.76; N -2.73 -1.10 -1.59; Al -1.51 2.03 2.21; O -0.66 -2.19 2.48; O 2.75 -1.62 1.31; Al -2.05 -1.08 2.64; Al 3.31 -1.34 -0.32; O -3.07 -1.45 1.19; Al -2.11 0.05 -2.91"}, "cell 2": {"from_its_crystal_eV": 2.92, "film's_bonds_changed": {"broken": {"Al–O": 5, "Al–N": 1}, "made": {"Al–O": 6}}, "neighbours_Å": "N 2.33, O 2.37, Al 2.58, O 2.71", "guest's_Bader_charge_e": -0.04, "cell's_moment_μB": 1.0, "guest's_Hirshfeld_moment_μB": 0.29, "highest_filled_level": {"over_the_film's_valence_edge_eV": 2.36, "share_on_the_guest": 0.31}, "atoms_within_3.6_Å_of_the_guest_xyz": "N 0.90 -1.43 -1.61; O -2.27 -0.25 0.62; Al 1.18 -0.87 2.12; O 1.09 2.47 0.14; Al 0.55 0.00 -2.73; N 0.12 1.76 -2.30; Al -0.35 -2.68 -1.29; Al -1.93 -0.35 2.35; Al 2.22 1.77 1.27; N 2.81 0.03 1.46; O -0.33 -0.62 3.15; O 1.01 1.93 2.56; Al -3.00 -1.49 -0.41; O -1.97 -2.06 -1.86; Al 1.63 2.57 -1.54; O -1.32 2.76 1.65; O 1.18 -2.63 1.99; O -1.10 -3.40 0.22; Al -1.45 2.67 -1.90"}}}, "+1": {"mean_from_its_crystal_eV": {"r²SCAN": 1.74, "r²SCAN+rVV10": 1.59, "PBEsol": 1.55}, "mean_from_the_free_atom_eV": {"r²SCAN": -1.13, "r²SCAN+rVV10": -1.58, "PBEsol": -1.53, "HSE06": -0.84, "DD-PBE0": -0.98}, "r²SCAN_lowest_sites": {"cell 1": {"charge_correction_in_that_eV": 0.16, "film's_bonds_changed": {"broken": {"Al–O": 1}}, "neighbours_Å": "O 2.18, O 2.29, N 2.40, N 2.48", "guest's_Bader_charge_e": 0.53, "cell's_moment_μB": 0}, "cell 2": {"from_its_crystal_eV": 1.47, "charge_correction_in_that_eV": 0.19, "film's_bonds_changed": "none", "neighbours_Å": "N 2.23, O 2.27, O 2.36, O 2.69", "guest's_Bader_charge_e": 0.49, "cell's_moment_μB": 0, "highest_filled_level": {"over_the_film's_valence_edge_eV": -0.36, "share_on_the_guest": 0.38}}}}, "+2": {"mean_from_its_crystal_eV": {"r²SCAN": 3.33, "r²SCAN+rVV10": 3.15, "PBEsol": 3.1}, "mean_from_the_free_atom_eV": {"r²SCAN": 0.46, "r²SCAN+rVV10": -0.02, "PBEsol": 0.01, "HSE06": 0.62, "DD-PBE0": 0.42}, "r²SCAN_lowest_sites": {"cell 1": {"from_its_crystal_eV": 3.47, "charge_correction_in_that_eV": 0.62, "film's_bonds_changed": {"broken": {"Al–N": 1, "Al–O": 1}}, "neighbours_Å": "O 2.17, O 2.30, N 2.43, N 2.49", "guest's_Bader_charge_e": 0.54, "cell's_moment_μB": 1.0}, "cell 2": {"from_its_crystal_eV": 3.2, "charge_correction_in_that_eV": 0.75, "film's_bonds_changed": {"broken": {"Al–O": 2, "Al–N": 1}, "made": {"Al–O": 2}}, "neighbours_Å": "N 2.09, O 2.11, O 2.61", "guest's_Bader_charge_e": 0.58, "cell's_moment_μB": 1.0, "guest's_Hirshfeld_moment_μB": 0.11, "lowest_empty_level": {"over_the_film's_valence_edge_eV": 0.7, "share_on_the_guest": 0.12}}}}}, "doubts": ["Some of these results are doubtful; see the notes after them."], "notes_on_the_results": {"doubts": ["At charge +2 in cell 1, in r²SCAN, r²SCAN+rVV10 and PBEsol, a hole lies in the film, or in a new bond between its anions.", "At charge +2 in cell 1, in HSE06 and DD-PBE0, much of the spin lies in the film, away from the guest."]}, "run_times": ["the guest's starting places, by geometry alone, 2 runs: 6 s each on 4 vCPUs (AMD EPYC).", "relaxations with a learned potential, and not DFT, 16 runs (113 atoms): 5 to 28 s each on one shared H100.", "relaxations at each charge, in r²SCAN at the searches' cutoff, in our DFT code, 2 runs (113 atoms): 66 to 67 s each on one H100.", "relaxations at each charge, in r²SCAN at the searches' cutoff, in our DFT code, 5 runs (113 atoms): 270 to 380 s each on 4 vCPUs (AMD EPYC 9755).", "relaxations of the film with the guest taken out, in r²SCAN at the searches' cutoff, in our DFT code, 4 runs (112 atoms): 128 to 346 s each on 4 vCPUs (AMD EPYC, AMD EPYC 9755, Intel Xeon).", "single points in r²SCAN, with the search for lower states, in our DFT code, 4 runs (112 atoms): 43 to 85 s each on 8 vCPUs (AMD EPYC, AMD EPYC 9755).", "single points in r²SCAN, then r²SCAN+rVV10, then PBEsol, with the search for lower states, in our DFT code, 10 runs (112 to 113 atoms): 37 to 291 s each on 8 vCPUs (AMD EPYC, AMD EPYC 9755).", "single points in HSE06, then DD-PBE0, with the search for lower states, in our DFT code, 2 runs (112 atoms): 12 to 13 s each on one H200.", "single points in HSE06, then DD-PBE0, with the search for lower states, in our DFT code, 8 runs (113 atoms): 14 to 34 s each on one H100.", "the free atom in r²SCAN, in our DFT code (1 atoms): 19 s on 8 vCPUs (AMD EPYC).", "the free atom in r²SCAN+rVV10, in our DFT code (1 atoms): 20 s on 8 vCPUs (AMD EPYC).", "the free atom in PBEsol, in our DFT code (1 atoms): 10 s on 8 vCPUs (AMD EPYC).", "the free atom in HSE06, in our DFT code (1 atoms): 25 s on 8 vCPUs (AMD EPYC).", "the free atom in DD-PBE0, in our DFT code (1 atoms): 45 s on 8 vCPUs (AMD EPYC 9755).", "the guest's own crystal, relaxed in r²SCAN, in our DFT code (1 atoms): 9 s on 8 vCPUs (AMD EPYC).", "the guest's own crystal, relaxed in r²SCAN+rVV10, in our DFT code (1 atoms): 10 s on 8 vCPUs (AMD EPYC).", "the guest's own crystal, relaxed in PBEsol, in our DFT code (1 atoms): 7 s on 8 vCPUs (AMD EPYC)."]}